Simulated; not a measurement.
{"formula": "ZrNb2B6", "space_group": "P6/mmm", "property": "plasma frequency and Fermi velocity", "method": {"name": "r²SCAN", "program": "The DFT code and BoltzTraP2 26.3.1", "known_error": "In our tests on 28 metals, its plasma frequencies missed the measured ones by 13% in the median and were mostly too high, most of all in the magnets Fe and FeSn, at 1.7 and 2.6 times the measured."}, "notes": ["BoltzTraP2 interpolated the bands from 1220 irreducible k-points. The sums over the Fermi surface are at 300 K, without spin–orbit coupling. The plasma frequency is Drude's, unscreened. All electrons are taken to have one mean free path λ, which isn't calculated. Correlations that make electrons heavier are left out."], "structure": {"cell": {"a": 5.41, "c": 3.393}, "sites": [["Zr", "1a", 0, 0, 0], ["Nb", "2c", "1/3", "2/3", 0], ["B", "6k", 0.3357, 0, 0.5]], "relaxed_in": "r²SCAN", "starting_structure": "a calculated one from the Alexandria database"}, "values": {"plasma_frequency_eV": 6.93, "rms_fermi_velocity_1e5_m_per_s": 8.18, "resistivity_times_mean_free_path_1e-16_ohm_m2": 8.68, "lowest_plasma_frequency_eV": 6.92, "highest_plasma_frequency_eV": 6.94, "resistivity_times_mean_free_path_along_best_axis_1e-16_ohm_m2": 8.56, "resistivity_times_mean_free_path_along_worst_axis_1e-16_ohm_m2": 8.73}, "ground_state": {"method": "r²SCAN", "program": "dft", "energy_above_hull_meV_per_atom": 8, "magnetic_order": "none"}, "notes_on_the_results": {"notes": ["The plasma frequency is 6.94 eV in the ab plane and 6.92 along c, with a root mean square of 6.93. On their own k-mesh, these sums have 0.26 states per eV and atom at the Fermi level.", "The resistivity times λ is 8.73 × 10⁻¹⁶ Ω m² in the ab plane and 8.56 along c, with a harmonic mean of 8.68.", "The remaining notes are on the crystal's structure and ground state.", "Another structure of this formula, one from our own calculations in space group P6/mmm too but with its atoms arranged differently, lies 7 meV per atom below the crystal."]}, "run_times": {"this_property": ["r²SCAN single point with band energies, 2 runs (9 atoms, 768 k-points): 11 s (bands at 96 k-points) and 11 s (bands at 190 k-points) on 4 vCPUs (AMD EPYC).", "r²SCAN single point with band energies, 5 runs (9 atoms, 768 k-points): from 6 s to 7 s (both of those: bands at 320 k-points) on 16 vCPUs (AMD EPYC), summing to 34 s.", "BoltzTraP2, band interpolation and Boltzmann transport, 4 runs (9 atoms, 4 bands): from 9 s (462 irreducible k-points) to 24 s (1,220 irreducible k-points) on 4 vCPUs (AMD EPYC), summing to 56 s.", "Together these used 14 vCPU-minutes."]}}